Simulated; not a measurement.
{"formula": "Rh2VSn", "space_group": "I4/mmm", "property": "Mössbauer parameters", "of": {"nucleus": "119Sn"}, "method": {"name": "r²SCAN", "program": "dft", "known_error": "In our tests its isomer shifts missed 27 measured ones by 0.12 mm/s on average, and its splittings were typically a quarter off, and too large for tin(II)."}, "notes": ["The parameters are for atoms at rest. The splitting has the sign of eQVzz, for the excited nucleus's tabulated quadrupole moment Q of −132 mb (Stone, IAEA, INDC(NDS)-0833, 2021).", "The hyperfine field rests on the calculated magnetic order, leaves out its orbital and dipolar parts, and isn't given as a value. At Sb in Pd₂MnSb it was 15% too large (Phys. Rev. C 13, OSTI 7362589).", "The isomer shift is against CaSnO₃ or SnO₂, from the density at the nucleus by a straight line that is fitted to measured shifts. How well it ranks similar crystals hasn't been tested.", "Spin–orbit coupling is left out, which can move the gradients at and beside Sn. In our tests it moved some heavy elements' by next to nothing, and Bi's in Bi₂Se₃ by over half.", "The gradients are those of the magnetic state, whose order, uneven filling of the orbitals or slight distortion can give a site a gradient or an asymmetry that the structure's symmetry forbids.", "The remaining notes are on the crystal's structure and ground state.", "r²SCAN can give a metal moments that are too large, or that the real one lacks, and can choose the wrong order."], "caution": "The crystal's structure or ground state is in some doubt; see the notes after the results.", "structure": {"cell": {"a": 4.121, "c": 7.176}, "sites": [["Rh", "4d", 0, 0.5, 0.25], ["V", "2a", 0, 0, 0], ["Sn", "2b", 0, 0, 0.5]], "relaxed_in": "r²SCAN", "starting_structure": "a measured one from the Crystallography Open Database"}, "values": {"sites": {"Sn": {"isomer_shift_mm_per_s": 1.36, "quadrupole_splitting_mm_per_s": 0.06, "Vzz_1e21_V_per_m2": -0.7, "asymmetry": 0, "Vzz_axis": "along c", "contact_hyperfine_field_T": null}}}, "ground_state": {"method": "r²SCAN", "program": "dft", "energy_above_hull_meV_per_atom": 0, "magnetic_order": "antiferromagnetic"}, "notes_on_the_results": {"notes": ["At Sn the calculation gives a contact hyperfine field of zero.", "By Löwdin's projections, Sn's valence shell holds 1.34 s and 2.93 p electrons, of which the p orbital along the axis of Vzz holds 1.00 electrons, and the two across it 0.97 each on average. These counts move charge from anions to cations, so they compare only between sites with like neighbours, and to about 0.03 electron. So small an imbalance says little about the gradient. In a few test crystals an s electron was worth about +3.6 mm/s of shift, and a p electron −0.4.", "The remaining notes are on the crystal's structure and ground state.", "Learned potentials relaxed some other structures of this formula and put them higher, and DFT didn't calculate them, so one may still be lower."]}, "run_times": {"this_property": ["r²SCAN single point with electric field gradients, 2 runs (16 atoms, spin-polarised): 52 s (864 k-points) and 58 s (392 k-points) on 16 vCPUs (AMD EPYC).", "r²SCAN single point (16 atoms, 864 k-points, spin-polarised): 2.4 min on 16 vCPUs (Intel Xeon).", "Together these used 67 vCPU-minutes."]}}